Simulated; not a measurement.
{"formula": "Na2TlNbS4", "space_group": "Fmm2", "property": "spin–orbit splittings at the band edges", "method": {"name": "r²SCAN with spin–orbit coupling", "program": "dft", "known_error": "In our tests on 11 semiconductors with no atom heavier than tellurium, r²SCAN's split-off energies were typically 5% under the measured ones (in Carrier and Wei, arXiv:cond-mat/0403409), while its gaps are usually too narrow, and its spin splittings have had only one test against measurement (Sakano et al., arXiv:1205.3005)."}, "notes": ["The bands, and so the gap, were made self-consistent with spin–orbit coupling, with no atom moved.", "Coordinates of k are in the reciprocal axes of the conventional cell.", "The remaining notes are on the crystal's structure and ground state.", "The gap in r²SCAN+rVV10 is typically 20 to 30% too narrow, by our tests."], "caution": "The crystal's structure or ground state is in some doubt; see the notes after the results.", "values": {"r²SCAN_gap_without_the_coupling_eV": 2.16, "r²SCAN_gap_with_the_coupling_eV": 2.15, "valence_top_at": "zone-boundary point k = (0.5, 0.5, 0.5)", "conduction_bottom_at": "zone-boundary point k = (0, 0, 1)", "valence_spin_splitting_meV": 0, "valence_spin_splitting_coefficient_α_eV_Å": 0.06, "conduction_spin_splitting_meV": 0, "conduction_spin_splitting_coefficient_α_eV_Å": "under 0.05"}, "structure": {"cell": {"a": 9.289, "b": 10.625, "c": 7.899}, "sites": [["Na", "8b", 0.25, 0.25, 0], ["Tl", "4a", 0, 0, 0.3716], ["Nb", "4a", 0, 0, 0.8826], ["S", "8c", 0, 0.1889, 0.7388], ["S", "8d", 0.1909, 0, 1.0625]], "relaxed_in": "r²SCAN+rVV10", "starting_structure": "a calculated one from the Alexandria database"}, "ground_state": {"method": "r²SCAN+rVV10", "program": "dft", "energy_above_hull_meV_per_atom": 18, "magnetic_order": "none"}, "notes_on_the_results": {"notes": ["Without the coupling, neither edge is a threefold level that lies clear of the other bands, so no split-off energy is given.", "Spins at the valence edge: the band's two branches lie within 1 meV of each other. Near the zone-boundary point k = (0.5, 0.5, 0.5) they part by 2αk, with a linear coefficient α of 0.06 eV Å roughly along [2 1 3] and next to nothing across it. The spins keep mostly to one axis, roughly along [1 −2 −2]. Their component along it makes up 97% of their squared length, with each direction of k weighted by its splitting squared. The points that are equivalent to it, or nearly, have other axes, and over them all the share is 58%. Rashba's pattern makes up 39% of the spins' squared length, with the same weights.", "Spins at the conduction edge: the band's two branches lie within 1 meV of each other. Near the zone-boundary point k = (0, 0, 1) they have no splitting that is linear in k, or one with a coefficient under 0.05 eV Å. The fit gives about 0.021, which is too small to be resolved here.", "The remaining notes are on the crystal's structure and ground state.", "The crystal's relaxation moved far from the starting structure."]}, "run_times": {"this_property": ["r²SCAN single point, 2 runs (8 atoms): 9 s (4×4×4 k-mesh) and 19 s (6×6×6 k-mesh) on 4 vCPUs (Intel Xeon).", "r²SCAN single point with band energies, 2 runs (8 atoms, 4×4×4 k-mesh): 15 s (bands at 42 k-points) and 26 s (bands at 66 k-points) on 4 vCPUs (Intel Xeon).", "r²SCAN+SOC single point with band energies (8 atoms, 4×4×4 k-mesh, with a search for the band edges over many further k-points): 11 s on 16 vCPUs (Intel Xeon).", "Together these used 7.5 vCPU-minutes."]}}